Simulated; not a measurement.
{"formula": "Ba2V2O7", "space_group": "P-1", "property": "shifts of the vibrations at Γ with pressure", "method": {"name": "harmonic modes at Γ, from force constants by perturbation theory in r²SCAN, in cells with 2% less and more volume, with the shape and atoms relaxed", "program": "The DFT code, with our own scripts for the modes and their slopes", "known_error": "In our tests on 14 insulators without moments, half of 62 measured slopes, all under 10 cm⁻¹ per GPa, were met within 0.4, and nine in ten within 1.1."}, "notes": ["A Grüneisen parameter is −d ln ν/d ln V, and a slope is that times the frequency over the bulk modulus, both at zero pressure and 0 K.", "Under 50 cm⁻¹ neither a Grüneisen parameter nor a slope counts as a value, since a small error in the forces can change them much.", "In our tests, two codes' Grüneisen parameters differed by up to 0.15 for lines above 170 cm⁻¹, and mostly by up to 0.4 for those from 90 to 150, and none under 90 was compared. For a line near 90 cm⁻¹ that pressure softens fast, they were −5.9 and −4.4.", "Polar modes are taken at their transverse frequencies.", "The cell's angles change too, so the axes' changes needn't add up to the volume's.", "The remaining notes are on the crystal's structure and ground state.", "A crystal with this formula and space group has been made, but this one began from another, predicted structure, and needn't have the same arrangement of atoms.", "In our tests on thirteen oxides of pentavalent V, the gap in r²SCAN was from 13% narrower than the measured one to 30% wider, and more often wider."], "caution": "The crystal's structure or ground state is in some doubt; see the notes after the results.", "values": {"highest_mode_slope_cm-1_per_GPa": 6.0, "highest_mode_gruneisen_parameter": 0.39, "least_gruneisen_parameter_of_modes_from_50_cm-1": -0.8, "modes": [{"frequency_cm-1": 39, "symmetry": "Au", "allowed_in": "infrared", "gruneisen_parameter": null, "slope_cm-1_per_GPa": null, "kinetic_energy_and_motion": "Ba 76%, O 17%"}, {"frequency_cm-1": 44, "symmetry": "Ag", "allowed_in": "Raman", "gruneisen_parameter": null, "slope_cm-1_per_GPa": null, "kinetic_energy_and_motion": "Ba 76%, O 20%"}, {"frequency_cm-1": 53, "symmetry": "Ag", "allowed_in": "Raman", "gruneisen_parameter": 0.0, "slope_cm-1_per_GPa": 0.0, "kinetic_energy_and_motion": "Ba 74%, O 17%"}, {"frequency_cm-1": 73, "symmetry": "Ag", "allowed_in": "Raman", "gruneisen_parameter": 0.1, "slope_cm-1_per_GPa": 0.1, "kinetic_energy_and_motion": "Ba 85%"}, {"frequency_cm-1": 79, "symmetry": "Au", "allowed_in": "infrared", "gruneisen_parameter": 0.7, "slope_cm-1_per_GPa": 0.9, "kinetic_energy_and_motion": "Ba 57%, O 26%, V 18%"}, {"frequency_cm-1": 81, "symmetry": "Ag", "allowed_in": "Raman", "gruneisen_parameter": 0.3, "slope_cm-1_per_GPa": 0.5, "kinetic_energy_and_motion": "Ba 55%, O 30%"}, {"frequency_cm-1": 82, "symmetry": "Au", "allowed_in": "infrared", "gruneisen_parameter": 1.3, "slope_cm-1_per_GPa": 1.7, "kinetic_energy_and_motion": "Ba 44%, O 38%, V 18%"}, {"frequency_cm-1": 91, "symmetry": "Ag", "allowed_in": "Raman", "gruneisen_parameter": 1.4, "slope_cm-1_per_GPa": 2.1, "kinetic_energy_and_motion": "Ba 78%"}, {"frequency_cm-1": 96, "symmetry": "Ag", "allowed_in": "Raman", "gruneisen_parameter": 0.3, "slope_cm-1_per_GPa": 0.6, "kinetic_energy_and_motion": "Ba 47%, O 33%, V 20%"}, {"frequency_cm-1": 97, "symmetry": "Au", "allowed_in": "infrared", "gruneisen_parameter": 2.2, "slope_cm-1_per_GPa": 3.5, "kinetic_energy_and_motion": "Ba 54%, O 33%"}, {"frequency_cm-1": 99, "symmetry": "Au", "allowed_in": "infrared", "gruneisen_parameter": -0.8, "slope_cm-1_per_GPa": -1.3, "kinetic_energy_and_motion": "O 58%, Ba 36%"}, {"frequency_cm-1": 114, "symmetry": "Ag", "allowed_in": "Raman", "gruneisen_parameter": 0.9, "slope_cm-1_per_GPa": 1.8, "kinetic_energy_and_motion": "O 42%, Ba 37%, V 21%"}, {"frequency_cm-1": 122, "symmetry": "Au", "allowed_in": "infrared", "gruneisen_parameter": 1.4, "slope_cm-1_per_GPa": 2.7, "kinetic_energy_and_motion": "O 40%, Ba 39%, V 22%"}, {"frequency_cm-1": 131, "symmetry": "Ag", "allowed_in": "Raman", "gruneisen_parameter": 1.6, "slope_cm-1_per_GPa": 3.3, "kinetic_energy_and_motion": "Ba 47%, O 34%, V 19%"}, {"frequency_cm-1": 134, "symmetry": "Ag", "allowed_in": "Raman", "gruneisen_parameter": 2.4, "slope_cm-1_per_GPa": 5.3, "kinetic_energy_and_motion": "O 67%, V 18%"}, {"frequency_cm-1": 142, "symmetry": "Au", "allowed_in": "infrared", "gruneisen_parameter": 1.9, "slope_cm-1_per_GPa": 4.3, "kinetic_energy_and_motion": "O 52%, V 25%, Ba 23%"}, {"frequency_cm-1": 151, "symmetry": "Au", "allowed_in": "infrared", "gruneisen_parameter": 2.6, "slope_cm-1_per_GPa": 6.5, "kinetic_energy_and_motion": "O 54%, V 25%, Ba 22%"}, {"frequency_cm-1": 160, "symmetry": "Ag", "allowed_in": "Raman", "gruneisen_parameter": 2.3, "slope_cm-1_per_GPa": 5.9, "kinetic_energy_and_motion": "O 58%, V 25%, Ba 18%"}, {"frequency_cm-1": 164, "symmetry": "Ag", "allowed_in": "Raman", "gruneisen_parameter": 1.4, "slope_cm-1_per_GPa": 3.8, "kinetic_energy_and_motion": "O 58%, V 23%, Ba 20%"}, {"frequency_cm-1": 170, "symmetry": "Au", "allowed_in": "infrared", "gruneisen_parameter": 1.99, "slope_cm-1_per_GPa": 5.5, "kinetic_energy_and_motion": "O 59%, Ba 23%, V 19%"}, {"frequency_cm-1": 171, "symmetry": "Au", "allowed_in": "infrared", "gruneisen_parameter": 1.6, "slope_cm-1_per_GPa": 4.5, "kinetic_energy_and_motion": "O 50%, V 29%, Ba 21%"}, {"frequency_cm-1": 178, "symmetry": "Ag", "allowed_in": "Raman", "gruneisen_parameter": 2.17, "slope_cm-1_per_GPa": 6.3, "kinetic_energy_and_motion": "O 70%, Ba 21%"}, {"frequency_cm-1": 182, "symmetry": "Au", "allowed_in": "infrared", "gruneisen_parameter": 1.9, "slope_cm-1_per_GPa": 5.6, "kinetic_energy_and_motion": "O 66%, V 19%, Ba 15%"}, {"frequency_cm-1": 185, "symmetry": "Ag", "allowed_in": "Raman", "gruneisen_parameter": 2.01, "slope_cm-1_per_GPa": 6.1, "kinetic_energy_and_motion": "O 79%"}, {"frequency_cm-1": 198, "symmetry": "Au", "allowed_in": "infrared", "gruneisen_parameter": 1.63, "slope_cm-1_per_GPa": 5.2, "kinetic_energy_and_motion": "O 63%, V 22%"}, {"frequency_cm-1": 211, "symmetry": "Ag", "allowed_in": "Raman", "gruneisen_parameter": 1.36, "slope_cm-1_per_GPa": 4.7, "kinetic_energy_and_motion": "O 72%, V 23%"}, {"frequency_cm-1": 232, "symmetry": "Au", "allowed_in": "infrared", "gruneisen_parameter": 1.81, "slope_cm-1_per_GPa": 6.8, "kinetic_energy_and_motion": "O 79%, V 19%"}, {"frequency_cm-1": 237, "symmetry": "Ag", "allowed_in": "Raman", "gruneisen_parameter": 1.0, "slope_cm-1_per_GPa": 3.9, "kinetic_energy_and_motion": "O 80%"}, {"frequency_cm-1": 246, "symmetry": "Ag", "allowed_in": "Raman", "gruneisen_parameter": 0.78, "slope_cm-1_per_GPa": 3.1, "kinetic_energy_and_motion": "O 65%, V 32%"}, {"frequency_cm-1": 266, "symmetry": "Ag", "allowed_in": "Raman", "gruneisen_parameter": 0.48, "slope_cm-1_per_GPa": 2.1, "kinetic_energy_and_motion": "O 61%, V 38%"}, {"frequency_cm-1": 276, "symmetry": "Au", "allowed_in": "infrared", "gruneisen_parameter": 0.81, "slope_cm-1_per_GPa": 3.6, "kinetic_energy_and_motion": "O 86%"}, {"frequency_cm-1": 300, "symmetry": "Au", "allowed_in": "infrared", "gruneisen_parameter": 0.88, "slope_cm-1_per_GPa": 4.3, "kinetic_energy_and_motion": "O 90%"}, {"frequency_cm-1": 310, "symmetry": "Ag", "allowed_in": "Raman", "gruneisen_parameter": 0.97, "slope_cm-1_per_GPa": 4.9, "kinetic_energy_and_motion": "O 65%, V 34%"}, {"frequency_cm-1": 321, "symmetry": "Ag", "allowed_in": "Raman", "gruneisen_parameter": 0.67, "slope_cm-1_per_GPa": 3.5, "kinetic_energy_and_motion": "O 79%, V 20%"}, {"frequency_cm-1": 333, "symmetry": "Au", "allowed_in": "infrared", "gruneisen_parameter": 0.29, "slope_cm-1_per_GPa": 1.6, "kinetic_energy_and_motion": "O 93%"}, {"frequency_cm-1": 345, "symmetry": "Au", "allowed_in": "infrared", "gruneisen_parameter": -0.06, "slope_cm-1_per_GPa": -0.3, "kinetic_energy_and_motion": "O 86%"}, {"frequency_cm-1": 356, "symmetry": "Ag", "allowed_in": "Raman", "gruneisen_parameter": 0.46, "slope_cm-1_per_GPa": 2.6, "kinetic_energy_and_motion": "O 91%"}, {"frequency_cm-1": 365, "symmetry": "Au", "allowed_in": "infrared", "gruneisen_parameter": 0.59, "slope_cm-1_per_GPa": 3.5, "kinetic_energy_and_motion": "O 89%"}, {"frequency_cm-1": 370, "symmetry": "Ag", "allowed_in": "Raman", "gruneisen_parameter": 0.38, "slope_cm-1_per_GPa": 2.3, "kinetic_energy_and_motion": "O 90%"}, {"frequency_cm-1": 377, "symmetry": "Au", "allowed_in": "infrared", "gruneisen_parameter": 0.33, "slope_cm-1_per_GPa": 2.0, "kinetic_energy_and_motion": "O 82%, V 18%"}, {"frequency_cm-1": 389, "symmetry": "Ag", "allowed_in": "Raman", "gruneisen_parameter": 0.35, "slope_cm-1_per_GPa": 2.2, "kinetic_energy_and_motion": "O 84%, V 16%"}, {"frequency_cm-1": 394, "symmetry": "Au", "allowed_in": "infrared", "gruneisen_parameter": 0.63, "slope_cm-1_per_GPa": 4.1, "kinetic_energy_and_motion": "O 95%"}, {"frequency_cm-1": 403, "symmetry": "Au", "allowed_in": "infrared", "gruneisen_parameter": 0.39, "slope_cm-1_per_GPa": 2.6, "kinetic_energy_and_motion": "O 84%, V 16%"}, {"frequency_cm-1": 407, "symmetry": "Ag", "allowed_in": "Raman", "gruneisen_parameter": 0.67, "slope_cm-1_per_GPa": 4.5, "kinetic_energy_and_motion": "O 80%, V 19%"}, {"frequency_cm-1": 413, "symmetry": "Ag", "allowed_in": "Raman", "gruneisen_parameter": 0.54, "slope_cm-1_per_GPa": 3.6, "kinetic_energy_and_motion": "O 90%"}, {"frequency_cm-1": 441, "symmetry": "Ag", "allowed_in": "Raman", "gruneisen_parameter": 0.64, "slope_cm-1_per_GPa": 4.6, "kinetic_energy_and_motion": "O 81%, V 18%"}, {"frequency_cm-1": 448, "symmetry": "Au", "allowed_in": "infrared", "gruneisen_parameter": 0.8, "slope_cm-1_per_GPa": 5.8, "kinetic_energy_and_motion": "O 91%"}, {"frequency_cm-1": 516, "symmetry": "Ag", "allowed_in": "Raman", "gruneisen_parameter": 0.77, "slope_cm-1_per_GPa": 6.5, "kinetic_energy_and_motion": "O 97%; stretches V–O"}, {"frequency_cm-1": 519, "symmetry": "Au", "allowed_in": "infrared", "gruneisen_parameter": 0.59, "slope_cm-1_per_GPa": 5.0, "kinetic_energy_and_motion": "O 86%; stretches V–O"}, {"frequency_cm-1": 634, "symmetry": "Au", "allowed_in": "infrared", "gruneisen_parameter": 0.14, "slope_cm-1_per_GPa": 1.5, "kinetic_energy_and_motion": "O 69%, V 31%; stretches V–O"}, {"frequency_cm-1": 667, "symmetry": "Ag", "allowed_in": "Raman", "gruneisen_parameter": 0.21, "slope_cm-1_per_GPa": 2.2, "kinetic_energy_and_motion": "O 90%; stretches V–O"}, {"frequency_cm-1": 748, "symmetry": "Ag", "allowed_in": "Raman", "gruneisen_parameter": 0.25, "slope_cm-1_per_GPa": 3.0, "kinetic_energy_and_motion": "O 68%, V 32%; stretches V–O"}, {"frequency_cm-1": 756, "symmetry": "Au", "allowed_in": "infrared", "gruneisen_parameter": 0.24, "slope_cm-1_per_GPa": 3.0, "kinetic_energy_and_motion": "O 69%, V 31%; stretches V–O"}, {"frequency_cm-1": 791, "symmetry": "Au", "allowed_in": "infrared", "gruneisen_parameter": 0.4, "slope_cm-1_per_GPa": 5.2, "kinetic_energy_and_motion": "O 66%, V 34%; stretches V–O"}, {"frequency_cm-1": 799, "symmetry": "Ag", "allowed_in": "Raman", "gruneisen_parameter": 0.52, "slope_cm-1_per_GPa": 6.8, "kinetic_energy_and_motion": "O 66%, V 34%; stretches V–O"}, {"frequency_cm-1": 819, "symmetry": "Au", "allowed_in": "infrared", "gruneisen_parameter": 0.44, "slope_cm-1_per_GPa": 5.9, "kinetic_energy_and_motion": "O 69%, V 31%; stretches V–O"}, {"frequency_cm-1": 831, "symmetry": "Ag", "allowed_in": "Raman", "gruneisen_parameter": 0.35, "slope_cm-1_per_GPa": 4.8, "kinetic_energy_and_motion": "O 68%, V 32%; stretches V–O"}, {"frequency_cm-1": 854, "symmetry": "Au", "allowed_in": "infrared", "gruneisen_parameter": 0.35, "slope_cm-1_per_GPa": 4.8, "kinetic_energy_and_motion": "O 91%; stretches V–O"}, {"frequency_cm-1": 855, "symmetry": "Ag", "allowed_in": "Raman", "gruneisen_parameter": 0.36, "slope_cm-1_per_GPa": 5.0, "kinetic_energy_and_motion": "O 91%; stretches V–O"}, {"frequency_cm-1": 861, "symmetry": "Ag", "allowed_in": "Raman", "gruneisen_parameter": 0.21, "slope_cm-1_per_GPa": 2.9, "kinetic_energy_and_motion": "O 69%, V 31%; stretches V–O"}, {"frequency_cm-1": 873, "symmetry": "Au", "allowed_in": "infrared", "gruneisen_parameter": 0.26, "slope_cm-1_per_GPa": 3.7, "kinetic_energy_and_motion": "O 82%, V 18%; stretches V–O"}, {"frequency_cm-1": 925, "symmetry": "Au", "allowed_in": "infrared", "gruneisen_parameter": 0.41, "slope_cm-1_per_GPa": 6.2, "kinetic_energy_and_motion": "O 70%, V 29%; stretches V–O"}, {"frequency_cm-1": 942, "symmetry": "Ag", "allowed_in": "Raman", "gruneisen_parameter": 0.39, "slope_cm-1_per_GPa": 6.0, "kinetic_energy_and_motion": "O 79%, V 21%; stretches V–O"}], "bulk_modulus_GPa": 61, "percent_change_of_axes_for_1_percent_of_volume": {"a": 0.29, "b": 0.35, "c": 0.36}}, "structure": {"cell": {"a": 7.105, "b": 7.378, "c": 7.632, "alpha": 89.06, "beta": 63.13, "gamma": 84.05}, "sites": [["Ba", "2i", 0.1986, 0.4334, 0.2257], ["Ba", "2i", 0.2591, 0.8558, 0.8059], ["V", "2i", 0.2126, 0.947, 0.3433], ["V", "2i", 0.3324, 0.339, 0.7347], ["O", "2i", 0.0357, 0.8978, 0.6071], ["O", "2i", 0.1516, 0.2315, 0.9286], ["O", "2i", 0.2174, 0.4335, 0.5983], ["O", "2i", 0.2221, 0.7986, 0.1799], ["O", "2i", 0.3699, 0.1104, 0.2334], ["O", "2i", 0.3984, 0.5082, 0.8406], ["O", "2i", 0.4453, 0.8187, 0.4017]], "relaxed_in": "r²SCAN", "starting_structure": "a guess, made by putting other elements into another crystal's structure, and relaxing or resizing it with learned potentials"}, "ground_state": {"method": "r²SCAN", "program": "dft", "energy_above_hull_meV_per_atom": 48, "magnetic_order": "none"}, "notes_on_the_results": {"notes": ["A separate calculation of its harmonic spectrum, by frozen waves, found no imaginary mode at its own wavevectors.", "The remaining notes are on the crystal's structure and ground state.", "The crystal lies 48 meV per atom above another structure of this formula, one from the Materials Project in space group P-1 too but with its atoms arranged differently."]}, "run_times": {"this_property": ["r²SCAN relaxation in a fixed cell, 11 runs (22 atoms, 120 k-points): from 28 s (4 steps) to 62 s (7 steps) on 16 vCPUs (AMD EPYC), summing to 8.3 min.", "r²SCAN DFPT Γ-point phonons with their ground state, 3 runs (22 atoms, 36 k-points): 33 to 53 s each on 16 vCPUs, summing to 2.2 min.", "Together these used 2.8 vCPU-hours."]}}